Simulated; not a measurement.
{"formula": "SrNiC2", "space_group": "Amm2", "property": "lattice thermal conductivity", "of": {"temperature_K": 300}, "method": {"name": "the phonons' Boltzmann equation with three-phonon, four-phonon and isotope scattering, and wave-like tunnelling between branches, on forces from r²SCAN", "program": "The DFT code, phono3py 4.13 and FourPhonon 1.3, with our own scripts for the force constants", "known_error": "In our test of r²SCAN near 300 K on 44 crystals that are bonded in three dimensions, it lay typically 13% above single crystals' measured values and 50% above polycrystals', and one in ten was off by a factor of 2."}, "notes": ["The conductivity is a mean over directions, for the perfect lattice as it is at 0 K, whether or not that survives to this temperature.", "The force constants were fitted to the forces in 192 randomly displaced supercells, without the long-range forces of Born charges, for which the crystal's gap in r²SCAN is too narrow.", "The strongest bonds set the cubic forces' share, which says little of a loosely held atom.", "The carriers' medians are weighted by the heat that each mode carries, and that of the free path needn't be the product of the other two. These medians follow whichever modes still carry the heat, so more scattering can raise them.", "Branches are counted from the lowest at each wavevector.", "The phonons' mesh has 3,510 wavevectors, and a listed mode's share of the heat is that of all its equivalent wavevectors together. The modes nearest Γ also stand for the longer waves that the mesh misses, so their shares, and those of the lowest frequencies, depend on the mesh.", "The grains' walls are taken to scatter every phonon. The values by axis within one grain include tunnelling.", "The crystal is taken as perfectly ordered, and any mixing of its elements on one kind of site, as in a solid solution, would usually lower the conductivity, and greatly if their masses differ widely.", "Wavevectors q are in the reciprocal axes of the conventional cell.", "The remaining notes are on the crystal's structure and ground state.", "In an intermetallic compound, boride, carbide or silicide of a transition metal, the gap in r²SCAN can be too wide as well as too narrow."], "values": {"conductivity_W_per_m_K": 16, "conductivity_by_axis_W_per_m_K": {"a": 12, "b": 17, "c": 18}, "isotopically_pure_conductivity_W_per_m_K": 16, "conductivity_in_100_nm_grains_W_per_m_K": 9.6, "conductivity_by_axis_within_one_100_nm_grain_W_per_m_K": {"a": 6.6, "b": 11, "c": 11}, "frequency_below_which_heat_is_carried_in_100_nm_grains_cm-1": {"50%": 111, "90%": 302}, "percent_of_heat_by_the_lowest_three_branches_in_100_nm_grains": 72, "lattice_thermal_diffusivity_mm2_per_s": 6.9, "isochoric_heat_capacity_MJ_per_m3_K": 2.26, "heat_carriers": {"median_free_path_nm": 46, "median_speed_km_per_s": 3.2, "median_lifetime_ps": 15, "percent_of_heat_capacity_that_carries_half_the_heat": 2.2}, "frequency_below_which_heat_is_carried_cm-1": {"50%": 91, "90%": 198}, "percent_of_heat_by_frequency_cm-1": {"0 to 50": 23, "50 to 100": 35, "100 to 150": 23, "150 to 200": 9, "200 to 250": 3, "250 to 300": 0, "300 to 350": 1, "350 to 400": 2, "over 400": 3}, "percent_of_heat_by_branch": {"1": 23, "2": 24, "3": 34, "4": 3, "5": 6, "6": 3, "7 to 12": 7}, "modes_that_carry_the_most_heat": [{"branch": 3, "at": "q = (0, 0, 1/9)", "equivalent_wavevectors": 2, "frequency_cm-1": 40, "speed_km_per_s": 6.5, "lifetime_ps": 120, "percent_of_heat": 2.8}, {"branch": 3, "at": "q = (0, 1/13, 0)", "equivalent_wavevectors": 2, "frequency_cm-1": 41, "speed_km_per_s": 7.0, "lifetime_ps": 110, "percent_of_heat": 2.6}, {"branch": 3, "at": "q = (1/15, 0, 0)", "equivalent_wavevectors": 2, "frequency_cm-1": 32, "speed_km_per_s": 5.6, "lifetime_ps": 150, "percent_of_heat": 2.2}, {"branch": 2, "at": "q = (0, 1/13, 1/9)", "equivalent_wavevectors": 4, "frequency_cm-1": 34, "speed_km_per_s": 4.0, "lifetime_ps": 120, "percent_of_heat": 1.7}, {"branch": 1, "at": "q = (1/15, 0, 1/9)", "equivalent_wavevectors": 4, "frequency_cm-1": 30, "speed_km_per_s": 3.5, "lifetime_ps": 150, "percent_of_heat": 1.6}, {"branch": 3, "at": "q = (1/15, 1/13, 0)", "equivalent_wavevectors": 4, "frequency_cm-1": 48, "speed_km_per_s": 6.2, "lifetime_ps": 43, "percent_of_heat": 1.4}, {"branch": 3, "at": "q = (1/15, 1/13, 1/9)", "equivalent_wavevectors": 8, "frequency_cm-1": 64, "speed_km_per_s": 6.2, "lifetime_ps": 23, "percent_of_heat": 1.4}, {"branch": 3, "at": "q = (0, 1/13, 1/9)", "equivalent_wavevectors": 4, "frequency_cm-1": 58, "speed_km_per_s": 6.7, "lifetime_ps": 28, "percent_of_heat": 1.1}], "heat_capacity_weighted_anharmonic_linewidth_percent_of_frequency": 1.1, "cubic_forces_at_classical_thermal_displacements_percent_of_harmonic": 17, "four_phonon_percent_of_heat_carrying_phonons_scattering": 5, "tunnelling_percent_of_conductivity": 0}, "structure": {"cell": {"a": 4.01, "b": 4.573, "c": 6.119}, "sites": [["Sr", "2a", 0, 0, 0], ["Ni", "2b", 0.5, 0, 0.3805], ["C", "4e", 0.5, 0.1452, 0.6871]], "relaxed_in": "r²SCAN", "starting_structure": "a calculated one from the Alexandria database"}, "ground_state": {"method": "r²SCAN", "program": "dft", "energy_above_hull_meV_per_atom": 0, "magnetic_order": "none"}, "notes_on_the_results": {"notes": ["The conductivity would be 1% lower in the relaxation-time approximation.", "Our own correction for the longest sound waves, which phono3py's mesh samples poorly, gives 9% of the conductivity.", "No value is given without four-phonon scattering, since it came out over three times as high or unphysical, as can happen where a mode has almost no three-phonon decay on the mesh.", "By the fitted force constants, the lowest optical mode at Γ is 163 cm⁻¹, moving the atoms mostly along c, with 48% of its kinetic energy on Sr and 44% on Ni; and the lowest mode of the waves that double the cell, at q = (1/2, 1/2, 1/2), is 108 cm⁻¹, with 74% of its kinetic energy on Sr and 23% on Ni. A mode can be low because its atoms are heavy, so these shares needn't show which atom is held most loosely.", "A separate calculation of its harmonic spectrum, by frozen waves, found no imaginary mode at its own wavevectors."]}, "run_times": {"this_property": ["Drawing of randomly displaced supercells: 1 s on 4 vCPUs (AMD EPYC).", "r²SCAN single point, 174 runs: from 7 s (20 atoms, 60 k-points) to 33 s (32 atoms, 96 k-points) on 16 vCPUs (AMD EPYC), summing to 38 min.", "r²SCAN single point, 22 runs: from 18 s (16 atoms, 4×4×4 k-mesh) to 24 s (16 atoms, 84 k-points) on 4 vCPUs (AMD EPYC), summing to 7.7 min.", "phono3py and FourPhonon, phonon Boltzmann transport with three-phonon scattering and randomly sampled four-phonon processes, after a fit of force constants to given forces (4 atoms, 3,510 three-phonon q-points): 5.4 min on 16 vCPUs (Intel Xeon).", "Together these used 12 vCPU-hours."]}}